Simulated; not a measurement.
{"formula": "CoPtGe", "space_group": "P2_1/m", "property": "orbital make-up of the electronic states", "method": {"name": "r²SCAN, with Löwdin's projections of the states", "program": "our DFT code", "known_error": "In our tests on 61 crystals, our DFT code and VASP agreed within 0.05 eV on a centre and 1 point on a share nine times in ten, but another choice of orbitals often changes a share by 10 to 60% of itself, and typically moves a centre by 0.1 eV, or by 0.3 for an early metal's d and 0.7 for a metal's p."}, "notes": ["Our DFT code projects the states on free atoms' orbitals, made orthogonal by Löwdin's method, and our own script averages over energy, so counts and shares are approximate.", "A shell's centre is the mean energy of the middle 80% of its filled states, over all its element's atoms, and its marks are the means around their 10% and 90% points. Its count includes its share of the bonds, so a formally empty shell has one too.", "Energies are from the Fermi level, and states are counted down to −12 eV, or −17 for Ge 4s and Ge 4p. A shell may have gaps between its marks, so its centre is a mean and needn't be a level. Weight in a distant band can pull a mark far out, and the centre too.", "Densities of states are of both spins, and are converged to about 5%, except beside narrow peaks and in dips. Those at the Fermi level are averaged over about 0.1 eV, so beside a steep edge they take in its tail.", "The rest of the states lies in shells that aren't named, such as most elements' outer s, or in no orbital, as between the atoms. Most metals' empty p shells aren't projected on, so their neighbours' counts and shares take in part of that weight.", "These states are calculated without spin–orbit coupling, which would split Pt 5d.", "The remaining notes are on the crystal's structure and ground state.", "r²SCAN puts the magnetic metals Cr, Fe and Co too low in energy beside many of their compounds, so one that has been made can seem unstable, most of all where that element is among its competing phases.", "r²SCAN can give a metal moments that are too large, or that the real one lacks, and can choose the wrong order."], "caution": "The crystal's structure or ground state is in some doubt; see the notes after the results.", "values": {"filled_shells": {"Co 3d": {"electrons_per_atom": 7.8, "centre_eV": -2.29, "lower_mark_eV": -4.6, "upper_mark_eV": -0.6}, "Pt 5d": {"electrons_per_atom": 9.0, "centre_eV": -3.83, "lower_mark_eV": -6.1, "upper_mark_eV": -1.6}, "Ge 4s": {"electrons_per_atom": 1.5, "centre_eV": -9.69, "lower_mark_eV": -11.6, "upper_mark_eV": -3.2}, "Ge 4p": {"electrons_per_atom": 2.9, "centre_eV": -4.63, "lower_mark_eV": -7.4, "upper_mark_eV": -1.1}}, "states_at_the_fermi_level_per_eV_per_atom": 0.46, "mean_states_per_eV_per_atom_in_ranges_from_the_fermi_level": {"−1.5 to 0 eV": 0.83, "−0.3 to 0 eV": 0.56, "0 to 0.3 eV": 0.37, "0 to 1.5 eV": 0.51}, "shares_at_the_fermi_level_percent": {"Co 3d": 57, "Ge 4p": 16, "Pt 5d": 16, "Ge 4s": 3, "the rest": 8}, "states_at_the_fermi_level_per_eV_per_atom_of_its_element": {"Co 3d": 0.8, "Pt 5d": 0.22, "Ge 4s": 0.038, "Ge 4p": 0.22}}, "structure": {"cell": {"a": 3.852, "b": 3.649, "c": 5.986, "beta": 100}, "sites": [["Co", "2e", 0.2283, 0.25, 0.4994], ["Pt", "2e", 0.8129, 0.25, 0.8402], ["Ge", "2e", 0.6617, 0.25, 0.2272]], "relaxed_in": "r²SCAN", "starting_structure": "a calculated one from the Alexandria database"}, "ground_state": {"method": "r²SCAN", "program": "our DFT code", "energy_above_hull_meV_per_atom": 117, "magnetic_order": "ferromagnetic", "kind_of_order_is_decided_in_this_method": false}, "notes_on_the_results": {"notes": ["Within 1.5 eV of the Fermi level the density of states, per eV and atom and averaged over about 0.1 eV, is highest (1.16) at the lower end of that range. Within 1.5 eV of the Fermi level it is lowest (0.33) at +0.25 eV.", "The remaining notes are on the crystal's structure and ground state.", "The crystal's relaxation began in space group P4/nmm with 6 atoms in the primitive cell, and didn't keep that symmetry.", "The magnetic order is undecided, since the lowest states are too close to rank with confidence."]}, "run_times": {"this_property": ["Our DFT code, r²SCAN single point with density of states (12 atoms, 300 k-points, 1,980-point k-mesh for the density of states, spin-polarised): 3.3 min on 16 vCPUs (Intel Xeon)."]}}